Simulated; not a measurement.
{"formula": "Sc2Co", "space_group": "I4/mcm", "property": "relaxed structure and ground state", "method": {"name": "rVV10", "program": "VASP 6.6.1", "in_general": "The crystal is relaxed with density functional theory in VASP, a plane-wave PAW code, using rVV10, a nonlocal van der Waals functional, with spin. DFT starts from a learned potential's guess (PET-MAD or PET-OMat) where that lies near the starting structure, and from the starting structure too where the guess goes far. A few collinear magnetic orders are tried wherever a moment survives, and the relaxation keeps the starting symmetry unless such an order lowers it. All this is at 0 K, for perfectly ordered crystals, without zero-point energy, spin–orbit coupling or a Hubbard U. VASP gives the energies, forces and stresses, and our own optimiser moves the atoms and the cell, with the stress corrected for the finite cutoff."}, "structure": {"cell": {"a": 6.298, "c": 5.633}, "sites": [["Sc", "8h", 0.1764, 0.6764, 0], ["Co", "4a", 0, 0, 0.25]], "relaxed_in": "rVV10", "starting_structure": "a measured one from the Crystallography Open Database", "before_relaxation": {"space_group": "I4/mcm", "cell": {"a": 6.377, "c": 5.618}, "sites": [["Sc", "8h", 0.1744, 0.6744, 0], ["Co", "4a", 0, 0, 0.25]]}}, "values": {"volume_Å3_per_atom": 18.62, "density_g_per_cm3": 4.42, "formation_energy_eV_per_atom": -0.268, "band_gap_eV": 0.0, "magnetic_order": "none"}, "measured": ["Measured at an unlisted temperature: a = 6.377 Å and c = 5.618 Å (Havinga et al., Journal of the Less-Common Metals 27, 169, 1972; COD 1524513). The relaxed volume is 2.2% smaller. In the measured cell, the relaxed fractional coordinates put every atom within 0.02 Å of its measured place."], "notes_on_the_results": {"notes": ["Relaxed Sc₂Co: space group I4/mcm, 6 atoms in the primitive cell, 18.62 Å³ per atom, 4.42 g/cm³", "Neighbours: Sc has 4 Co at 2.71 Å and 11 Sc at 3.11 to 3.59 Å. Co has 8 Sc at 2.71 Å and 2 Co at 2.82 Å.", "Formation energy: −0.268 eV per atom, from hcp Sc (space group P6_3/mmc) and ferromagnetic hcp Co (space group P6_3/mmc).", "Magnetism: no moments. No lower state came from starting with parallel or opposed spins.", "Band gap (rVV10): none, so it is a metal. The density of states at the Fermi level, averaged over about 0.1 eV, is 1.18 per eV per atom."]}, "run_times": {"this_calculation": ["VASP, rVV10 single point, 16 runs: from 42 s (6 atoms, 45 k-points, spin-polarised, light settings) to 8.4 min (12 atoms, 108 k-points, spin-polarised, light settings) on 16 vCPUs, summing to 46 min.", "The learned potential PET-OMat, finite-difference Hessian to precondition DFT's relaxation, 2 runs (6 atoms): 10 to 11 s each on 4 vCPUs (AMD EPYC).", "VASP, rVV10 relaxation, 2 runs (6 atoms, 3 steps): 4.8 min (192 k-points) and 4.9 min (8×8×8 k-mesh) on 16 vCPUs.", "VASP, rVV10 single point with band energies (6 atoms, 8×8×8 k-mesh, bands at 106 k-points): 3.3 min on 16 vCPUs (AMD EPYC).", "Together these used 16 vCPU-hours."]}}